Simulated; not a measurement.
{"formula": "SmBO3", "space_group": "P-1", "property": "surface energy and band edges", "of": {"face": "(1 0 0)", "terminations": ["O, with O at 0.34 Å and Sm at 0.51 Å beneath it as cut", "2 O, with Sm at 0.34 Å beneath it as cut"]}, "method": {"name": "r²SCAN on a slab, with HSE06 for the band edges that are marked so", "program": "our DFT code", "known_error": "In our tests on ten faces, ionisation energies were on average 0.4 eV off in HSE06 and 0.8 in r²SCAN, and up to 1.1 and 1.7 too low (MgO), and seven faces' affinities 0.3 and 0.4 eV off on average, and up to 0.9 and 1.2; the surface energy is untested."}, "notes": ["The band edges are the crystal's own, and leave out the face's states in the gap, which either side may hold.", "The cut breaks 14.3 Sm–O (2.38 to 2.62 Å) bonds per nm², for the two new faces together.", "The slab's two sides differ, so its energy and stress are their means, and any pair of numbers is in the order of the terminations.", "The band edges leave out the 4f levels of Sm, which may really lie in the gap and set the ionisation energy or the affinity.", "The slab is bare and stoichiometric. A learned potential (PET-OMat) chose its cut and starting positions, from which r²SCAN relaxed it, with its middle held. A reconstruction may have been missed.", "The remaining notes are on the crystal's structure and ground state.", "A measured crystal that otherwise matches it is reported with a distortion to a lower symmetry, which the calculated one lacks.", "A real form can lie above another if it is made at high pressure or temperature. DFT can also misrank two forms, as r²SCAN puts rutile above anatase, and hcp Co above bcc.", "Sm is calculated as trivalent, with its 4f electrons held in the core, so their moment and levels are left out. Its PAW file is pslibrary's, regenerated with an added f projector that was set by agreement with VASP.", "Sm's empty 4f level may really lie below the conduction band, and narrow the gap.", "The gap in r²SCAN is usually too narrow, unless a real 4f level lies inside it."], "caution": "Some of these results are doubtful; see the notes after them.", "values": {"mean_surface_energy_J_per_m2": 0.82, "ionisation_energy_eV": [6.27, 5.96], "electron_affinity_eV": [0.47, 0.16], "ionisation_energy_hse06_eV": [7.06, 6.74], "electron_affinity_hse06_eV": [0.09, -0.23], "filled_surface_states_above_valence_top_eV": 0.59, "empty_surface_states_below_conduction_bottom_eV": 0.74, "mean_tensile_surface_stress_averaged_over_directions_N_per_m": 1.3, "outer_atoms_move_out_from_slab_middle_A": [{"O": -0.03}, {"O": -0.04}]}, "structure": {"cell": {"a": 6.234, "b": 6.487, "c": 6.492, "alpha": 93.09, "beta": 107.9, "gamma": 107.44}, "sites": [["Sm", "2i", 0.0589, 0.3455, 0.271], ["Sm", "2i", 0.4377, 0.2178, 0.8133], ["B", "2i", 0.0228, 0.7861, 0.2405], ["B", "2i", 0.4906, 0.2712, 0.2763], ["O", "2i", 0.0305, 0.0262, 0.7706], ["O", "2i", 0.0892, 0.3636, 0.6464], ["O", "2i", 0.1499, 0.7169, 0.1281], ["O", "2i", 0.3752, 0.3845, 0.1279], ["O", "2i", 0.3781, 0.8343, 0.7971], ["O", "2i", 0.4541, 0.2662, 0.4708]], "relaxed_in": "r²SCAN", "starting_structure": "a calculated one from the Materials Project", "slab": {"atoms": 60, "thickness_A": 16.8, "surface_cell": {"a": 6.49, "b": 6.49, "gamma": 86.9}}}, "ground_state": {"method": "r²SCAN", "program": "our DFT code", "energy_above_hull_meV_per_atom": 10, "magnetic_order_without_4f_moments": "none"}, "notes_on_the_results": {"notes": ["The lowest of the face's empty states lies only 0.90 eV under the lower of the two vacuum levels. If it's on that side, it may reach well outside the face.", "The surface stress isn't converged with thickness: a thinner slab gives 1.7 N/m.", "The remaining notes are on the crystal's structure and ground state.", "The crystal lies 10 meV per atom above another structure of this formula, one built by analogy with a form of GdBO₃, in space group C2/c."]}, "run_times": {"this_property": ["The learned potential PET-OMat, first guess at the structure, which DFT may not use (20 atoms): 14 s on 4 vCPUs (AMD EPYC).", "The learned potential PET-OMat, screening and relaxations of candidate slabs, 3 runs (at most 128 atoms): from 2.4 min (1 face) to 16 min (12 faces) on 16 vCPUs (AMD EPYC), summing to 21 min.", "Our DFT code, r²SCAN relaxation in a fixed cell, 8 runs (9 k-points, cell with vacuum): from 12 s (40 atoms, 5 steps) to 26 s (60 atoms, 6 steps) on 16 vCPUs (AMD EPYC), summing to 2.9 min.", "Our DFT code, r²SCAN single point, 10 runs: from 7 s (20 atoms, 80 k-points) to 36 s (60 atoms, 16 k-points, cell with vacuum) on 16 vCPUs (AMD EPYC), summing to 3.5 min.", "Our DFT code, r²SCAN single point, 6 runs: from 13 s to 21 s (both of those: 40 atoms, 4 k-points, cell with vacuum) on 4 vCPUs (AMD EPYC), summing to 92 s.", "Our DFT code, r²SCAN single point with band energies, 4 runs (60 atoms, 16 k-points, bands at 20 k-points, cell with vacuum): 40 to 48 s each on 16 vCPUs (AMD EPYC), summing to 2.8 min.", "Our DFT code, r²SCAN single point with band energies, 2 runs (20 atoms, bands at 1 k-point): 10 s (3×3×3 k-mesh) and 11 s (36 k-points) on 4 vCPUs (AMD EPYC).", "Our DFT code, HSE06 single point with band energies (20 atoms, 3×3×3 k-mesh, bands at 4 k-points): 90 s on 16 vCPUs (AMD EPYC).", "Our DFT code, HSE06 single point, 4 runs (40 atoms, 4 k-points, cell with vacuum): 2.6 to 5.0 min each on 16 vCPUs, summing to 15 min.", "Together these used 13 vCPU-hours.", "These runs were for 4 cuts of its faces together."]}}